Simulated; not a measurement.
{"formula": "C13H18N2O4", "space_group": "P-1", "property": "Bader charges", "method": {"name": "r²SCAN+rVV10, with Bader's analysis of the density", "program": "our DFT code", "known_error": "In our tests on over 100 crystals, our DFT code's and VASP's mean charges of an element differed by 0.01 e in the median, and by about 0.3 e at most, in perchlorates, where our DFT code's match a calculation with all the electrons."}, "notes": ["Sites are numbered by element in the order of the structure's list, and are given only where an element's atoms differ by 0.05 e or more.", "A Bader charge is not an oxidation state: in a salt it's usually smaller, and in an alloy it also counts how the atoms share the space.", "Our own script averages the atoms' charges, and gives any maximum of the density on a bond between two like atoms of a non-metal or metalloid to those atoms.", "The remaining notes are on the crystal's structure and ground state.", "In a crystal of molecules, the gap in r²SCAN+rVV10 was typically 35 to 45% narrower than by G₀W₀ in our tests."], "structure": {"cell": {"a": 7.308, "b": 8.785, "c": 9.967, "alpha": 101.87, "beta": 93.79, "gamma": 92.29}, "sites": [["C", "2i", -0.0089, 0.1432, 0.3975], ["C", "2i", 0.0442, 0.3013, 0.3708], ["C", "2i", 0.0536, 0.947, 0.2048], ["C", "2i", 0.1161, 0.7365, 0.0052], ["C", "2i", 0.1942, 0.8356, 0.1435], ["C", "2i", 0.2058, 0.583, 0.9915], ["C", "2i", 0.2406, 0.7152, 0.2371], ["C", "2i", 0.2899, 0.5792, 0.1261], ["C", "2i", 0.3675, 0.9291, 0.1176], ["C", "2i", 0.3876, 0.7759, 0.3554], ["C", "2i", 0.4454, 0.6493, 0.431], ["C", "2i", 0.446, 0.1427, 0.6898], ["C", "2i", 0.4982, 0.9911, 0.2435], ["H", "2i", -0.0108, 0.6161, 0.2311], ["H", "2i", 0.0354, 0.301, 0.2612], ["H", "2i", 0.0327, 0.285, 0.997], ["H", "2i", 0.0108, 0.1422, 0.5063], ["H", "2i", 0.0483, 0.6135, 0.58], ["H", "2i", 0.1505, 0.8939, 0.6396], ["H", "2i", 0.1434, 0.7921, 0.9197], ["H", "2i", 0.1839, 0.3386, 0.4136], ["H", "2i", 0.3223, 0.0215, 0.0665], ["H", "2i", 0.3183, 0.8631, 0.4263], ["H", "2i", 0.3282, 0.575, 0.4453], ["H", "2i", 0.3498, 0.1013, 0.5992], ["H", "2i", 0.3735, 0.2268, 0.7619], ["H", "2i", 0.3817, 0.9524, 0.7889], ["H", "2i", 0.4417, 0.8505, 0.0425], ["H", "2i", 0.4336, 0.0785, 0.317], ["H", "2i", 0.4534, 0.4231, 0.6236], ["H", "2i", 0.49, 0.2977, 0.4673], ["O", "2i", 0.0825, 0.673, 0.2999], ["O", "2i", 0.0908, 0.035, 0.8554], ["O", "2i", 0.1105, 0.027, 0.3306], ["O", "2i", 0.2023, 0.4794, 0.8874], ["N", "2i", 0.3603, 0.4515, 0.147], ["N", "2i", 0.419, 0.3371, 0.1565]], "relaxed_in": "r²SCAN+rVV10", "starting_structure": "a measured one from the Crystallography Open Database"}, "values": {"mean_charges_e": {"C": 0.32, "H": 0.06, "O": -1.2, "N": -0.24}, "charges_of_unlike_sites_e": {"C1": 0.42, "C2": 0.0, "C3": 1.65, "C4": -0.04, "C5": 0.03, "C6": 1.03, "C7": 0.59, "C8": 0.37, "C9": 0.01, "C10": 0.06, "C11": -0.03, "C12": 0.01, "C13": 0.02, "H1": 0.62, "H2": 0.01, "H3": 0.08, "H4": 0.08, "H5": 0.04, "H6": 0.06, "H7": 0.09, "H8": 0.01, "H9": 0.04, "H10": 0.03, "H11": 0.02, "H12": -0.01, "H13": 0.02, "H14": 0.03, "H15": 0.01, "H16": 0.0, "H17": 0.0, "H18": 0.01, "O1": -1.16, "O2": -1.23, "O3": -1.15, "O4": -1.24, "N1": -0.61, "N2": 0.14}, "mean_basin_volumes_Å3": {"C": 7.6, "H": 6.2, "O": 16.2, "N": 15.2}}, "ground_state": {"method": "r²SCAN+rVV10", "program": "our DFT code", "energy_above_hull_meV_per_atom": 209, "magnetic_order": "none"}, "notes_on_the_results": {"notes": ["The basins leave out 2% of the cell, where the density is under 0.001 electrons per bohr³.", "The remaining notes are on the crystal's structure and ground state.", "Its volume ends 8% smaller than in the measured structure from which it began. The calculation leaves out thermal and zero-point expansion."]}, "run_times": {"this_property": ["Our DFT code, r²SCAN+rVV10 single point with Bader charges (74 atoms, 75 k-points): 57 s on 16 vCPUs (Intel Xeon)."]}}